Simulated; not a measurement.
{"material": "amorphous SiO₂/largely crystalline HfO₂ with an oxide layer of 50% Ac and 50% Hg", "family": "dipole layers between amorphous silica and largely crystalline hafnia", "design": {"dopant": "Hg", "codopant": "Ac", "share": 50}, "added_cations_1e14_per_cm2": {"Ac": 3.63, "Hg": 3.63}, "method": "Learned potentials made this structure. NEP89 quenched the two films, and PET-MAD relaxed them, and then, with every mass set to 25 u, melted the middle of the stack at 5000 K, held it at 3200 K for 4.5 ps, cooled it to 1400 K in 9 ps and then to 100 K, and relaxed it. r²SCAN at 500 eV (PAW, Γ point, dipole correction) then relaxed it for up to 12 steps, towards 0.12 eV/Å. Atoms tagged 0 stayed where the potentials put them, and those tagged 2 moved as one body. The undoped stacks' and crystalline oxides' values were calculated beforehand in the DFT code, with the same PAW files. A threshold shift is the vacuum step of a blank, which is the same stack with a layer of HfO₂, less this stack's.", "check_against_measurements": "This method missed its check: for six elements, differences between mean shifts were 0.32 V off, where 0.25 was allowed and predicting no change gives 0.44. That supports a large change's direction, and not its size. The other quantities are unchecked. No measured shift was compared for Ac. No measured shift was compared for Hg.", "limits": "There is no silicon channel, gate metal or fixed charge, and the layer was put at the interface by hand. The potentials have no explicit long-range electrostatics. PET-MAD's energies favour large dipoles more than r²SCAN's do, so it probably exaggerates differences between layers. The slab's free faces can set its gap. The melt's height is fixed by an assumed volume for each oxide, which the added thickness mostly repeats.", "note": "This is one small glass. Its step scatters from glass to glass by 0.6 to 1.2 V, depending on the layer, so only the mean of many is a prediction. A state's shares are as the DFT code divides it among the atoms, and another division would give other shares.", "zero_of_the_shifts": "The blank only adds HfO₂ to HfO₂, which should shift nothing, yet its vacuum step lies 0.26 ± 0.05 V from that of the stack with no layer, for an unknown cause. So the zero of these shifts is unsure by about that much, and those from the blank were mostly more negative than the measured ones.", "r2SCAN": {"vacuum_step_hafnia_less_silica_eV": 0.112, "slab_gap_eV": 1.818, "highest_filled_state_shares": {"O": 0.95, "Si": 0.0, "Hf": 0.05, "Hg": 0.0, "Ac": 0.0}, "lowest_empty_state_shares": {"O": 0.51, "Si": 0.01, "Hf": 0.02, "Hg": 0.44, "Ac": 0.02}, "threshold_shift_V": -1.463, "largest_force_left_eV_per_angstrom": 1.739, "dopants": {"Ac": {"effective_coordination_number": 5.56, "oxygen_bond_angstrom": 2.521, "share_of_its_oxygens_on_Si": 0.2, "share_of_its_oxygens_on_Hf": 0.8}, "Hg": {"effective_coordination_number": 2.39, "oxygen_bond_angstrom": 2.102, "share_of_its_oxygens_on_Si": 0.12, "share_of_its_oxygens_on_Hf": 0.88}}, "Si_O_Si_bridges": 45, "oxygens_on_one_Si": 6, "O_O_bonds": 0}, "structure_from_the_learned_potentials": {"cell_angstrom": [10.5, 10.5, 29.0], "elements": "O O O O Si O O Si O Si O Si O O O O O Si Si O O Si Si Si O Si O O O Si O O O Si Si O O O Si O Si O O Si O Si O O Si O O O O O Si O O O O O O Si O Si Si O O O Si O O Si O O Hf O O O O O Hf O Hf Hf O O O Hf Hf O Hf Hf O O Hf Hf O O O O O O O O O Hf O O Hf Hf O O O O O O O Hf O O O Hf Hf Hf O Hf Hf O O O Hf O O O Hf O O O Hf O Hf O Hf O O Hg O Ac O O O O O Hg Ac Ac O Hg Hg O Ac O", "tags": "111010101100111010101010011111110101000001110000000000011001110011110001112212122212112122222111111122121221212212112121112111222212211221112122111111111111111111", "positions_angstrom": [[7.157, 2.053, 15.613], [7.743, 8.236, 9.564], [0.018, 5.382, 11.212], [5.884, 2.443, 5.352], [0.628, 1.511, 11.358], [0.564, 1.267, 5.267], [7.093, 2.146, 12.348], [8.22, 1.629, 8.152], [8.844, 5.975, 9.16], [3.976, 5.133, 10.269], [4.979, 0.571, 7.117], [3.121, 4.092, 7.534], [6.606, 8.771, 11.978], [0.495, 9.147, 9.565], [0.976, 10.443, 11.754], [8.508, 2.124, 5.112], [9.238, 9.044, 11.583], [9.2, 8.319, 5.729], [1.541, 8.156, 8.831], [8.0, 7.351, 5.123], [5.53, 1.049, 9.638], [5.835, 0.018, 8.37], [7.866, 8.198, 11.207], [1.862, 1.843, 8.629], [3.276, 1.653, 5.483], [4.432, 7.752, 8.918], [8.239, 1.916, 9.72], [3.279, 4.941, 8.847], [1.138, 7.762, 11.703], [1.309, 6.297, 10.93], [8.29, 4.097, 11.024], [1.228, 6.656, 9.339], [7.012, 6.582, 7.4], [8.955, 5.507, 10.726], [3.934, 6.487, 6.022], [3.049, 8.474, 9.432], [9.583, 1.3, 7.349], [5.411, 6.386, 5.327], [4.66, 1.943, 6.302], [0.157, 7.94, 5.08], [6.974, 6.236, 5.799], [1.642, 2.396, 12.242], [3.152, 1.896, 9.59], [8.197, 2.492, 11.257], [1.915, 0.639, 7.537], [9.534, 1.0, 5.745], [1.792, 3.168, 7.666], [2.84, 7.321, 5.162], [8.152, 7.243, 8.36], [7.395, 0.229, 7.964], [2.162, 9.77, 5.276], [4.149, 7.168, 7.463], [7.429, 4.682, 5.48], [3.195, 5.057, 6.247], [1.643, 8.293, 5.659], [4.367, 1.326, 11.968], [4.85, 6.554, 9.991], [9.048, 9.944, 5.478], [7.467, 2.858, 7.394], [8.201, 6.65, 11.603], [4.7, 3.71, 10.674], [1.543, 3.102, 13.716], [4.41, 3.12, 7.391], [1.981, 0.748, 5.892], [4.491, 2.003, 10.518], [0.683, 1.733, 9.743], [5.446, 9.004, 8.782], [2.739, 5.588, 11.23], [7.337, 3.072, 5.786], [9.196, 7.953, 7.332], [1.437, 8.235, 7.256], [0.295, 9.082, 11.182], [3.916, 0.972, 16.98], [0.498, 8.623, 20.256], [2.222, 0.575, 23.492], [0.47, 6.974, 23.916], [7.76, 3.58, 20.075], [2.225, 9.822, 21.908], [7.332, 8.658, 20.225], [5.723, 9.829, 21.905], [9.221, 0.576, 23.49], [5.722, 7.302, 22.105], [9.425, 4.695, 19.788], [5.722, 0.579, 23.489], [3.892, 0.472, 19.882], [2.428, 2.4, 14.893], [5.722, 2.052, 22.099], [1.874, 1.536, 16.866], [7.473, 8.416, 22.388], [7.473, 4.534, 23.862], [5.722, 5.829, 23.493], [0.474, 3.162, 22.39], [3.973, 4.533, 23.865], [0.421, 3.332, 20.265], [1.839, 6.751, 17.797], [2.272, 9.758, 19.777], [0.778, 5.654, 19.214], [7.635, 7.619, 15.524], [3.638, 7.259, 13.429], [5.165, 9.018, 17.802], [0.472, 4.532, 23.862], [9.223, 7.297, 22.096], [9.236, 4.41, 17.737], [7.475, 6.976, 23.915], [6.219, 0.9, 18.997], [7.473, 3.166, 22.388], [2.222, 7.295, 22.102], [8.985, 5.3, 15.388], [3.971, 8.414, 22.392], [3.13, 5.903, 14.685], [7.473, 9.784, 23.863], [0.471, 9.781, 23.859], [8.494, 6.46, 19.311], [2.222, 2.045, 22.101], [8.871, 9.917, 18.132], [3.962, 8.472, 20.324], [3.97, 6.974, 23.92], [8.472, 6.33, 17.015], [9.223, 2.048, 22.101], [3.257, 7.295, 16.183], [10.125, 7.51, 17.606], [2.2, 4.216, 19.69], [3.972, 3.165, 22.39], [3.772, 9.335, 16.444], [9.623, 1.86, 11.82], [5.556, 9.622, 19.66], [2.222, 5.825, 23.494], [5.722, 4.58, 21.907], [3.972, 1.725, 23.916], [3.974, 9.783, 23.865], [10.421, 4.154, 15.982], [7.471, 1.726, 23.914], [9.22, 9.825, 21.905], [5.778, 3.361, 18.024], [9.196, 8.414, 19.422], [9.223, 4.574, 21.904], [0.472, 1.723, 23.92], [1.406, 0.6, 18.607], [4.485, 2.034, 18.67], [10.475, 2.269, 16.742], [9.222, 5.828, 23.488], [2.6, 3.03, 18.096], [0.473, 8.411, 22.387], [2.224, 4.574, 21.909], [1.462, 5.419, 16.241], [0.007, 9.751, 16.827], [1.965, 4.652, 13.637], [7.949, 2.028, 17.876], [4.791, 4.765, 14.692], [4.619, 9.973, 14.666], [3.275, 5.744, 18.804], [2.371, 8.648, 18.102], [10.465, 3.116, 14.189], [8.24, 9.426, 14.682], [4.348, 9.239, 12.484], [5.7, 5.348, 19.377], [4.007, 3.374, 20.263], [8.998, 1.364, 14.273], [6.194, 6.248, 14.993], [1.823, 10.16, 15.908], [5.282, 2.179, 14.308], [6.599, 6.031, 17.389]]}, "structure_after_r2SCAN": {"cell_angstrom": [10.5, 10.5, 29.0], "elements": "O O O O Si O O Si O Si O Si O O O O O Si Si O O Si Si Si O Si O O O Si O O O Si Si O O O Si O Si O O Si O Si O O Si O O O O O Si O O O O O O Si O Si Si O O O Si O O Si O O Hf O O O O O Hf O Hf Hf O O O Hf Hf O Hf Hf O O Hf Hf O O O O O O O O O Hf O O Hf Hf O O O O O O O Hf O O O Hf Hf Hf O Hf Hf O O O Hf O O O Hf O O O Hf O Hf O Hf O O Hg O Ac O O O O O Hg Ac Ac O Hg Hg O Ac O", "tags": "111010101100111010101010011111110101000001110000000000011001110011110001112212122212112122222111111122121221212212112121112111222212211221112122111111111111111111", "positions_angstrom": [[7.469, 1.571, 15.421], [7.776, 8.254, 9.55], [0.065, 5.398, 11.196], [5.884, 2.443, 5.352], [0.686, 1.602, 11.303], [0.564, 1.267, 5.267], [7.186, 2.2, 12.339], [8.22, 1.629, 8.152], [8.867, 5.982, 9.146], [3.983, 5.191, 10.224], [4.979, 0.571, 7.117], [3.121, 4.092, 7.534], [6.674, 8.822, 11.922], [0.548, 9.228, 9.56], [1.035, 10.551, 11.74], [8.508, 2.124, 5.112], [9.285, 9.151, 11.542], [9.2, 8.319, 5.729], [1.556, 8.203, 8.831], [8.0, 7.351, 5.123], [5.523, 1.051, 9.643], [5.835, 0.018, 8.37], [7.946, 8.257, 11.193], [1.862, 1.843, 8.629], [3.276, 1.653, 5.483], [4.437, 7.772, 8.9], [8.261, 1.93, 9.716], [3.252, 4.972, 8.827], [1.124, 7.818, 11.69], [1.334, 6.354, 10.943], [8.321, 4.145, 11.01], [1.252, 6.71, 9.352], [7.012, 6.582, 7.4], [9.008, 5.551, 10.718], [3.934, 6.487, 6.022], [3.075, 8.528, 9.408], [9.583, 1.3, 7.349], [5.411, 6.386, 5.327], [4.66, 1.943, 6.302], [0.157, 7.94, 5.08], [6.974, 6.236, 5.799], [1.744, 2.638, 11.97], [3.158, 1.903, 9.573], [8.268, 2.541, 11.223], [1.915, 0.639, 7.537], [9.534, 1.0, 5.745], [1.792, 3.168, 7.666], [2.84, 7.321, 5.162], [8.152, 7.243, 8.36], [7.395, 0.229, 7.964], [2.162, 9.77, 5.276], [4.149, 7.168, 7.463], [7.429, 4.682, 5.48], [3.195, 5.057, 6.247], [1.643, 8.293, 5.659], [4.392, 1.54, 11.933], [4.862, 6.59, 9.963], [9.048, 9.944, 5.478], [7.467, 2.858, 7.394], [8.288, 6.71, 11.597], [4.758, 3.781, 10.558], [1.721, 3.369, 13.422], [4.41, 3.12, 7.391], [1.981, 0.748, 5.892], [4.512, 2.105, 10.449], [0.654, 1.746, 9.688], [5.466, 9.01, 8.781], [2.756, 5.597, 11.217], [7.337, 3.072, 5.786], [9.196, 7.953, 7.332], [1.437, 8.235, 7.256], [0.344, 9.17, 11.179], [4.405, 1.515, 16.5], [1.045, 9.111, 19.858], [2.783, 1.091, 23.096], [1.031, 7.489, 23.52], [8.32, 4.102, 19.691], [2.786, 10.337, 21.511], [7.861, 9.157, 19.831], [6.284, 10.345, 21.508], [9.782, 1.092, 23.094], [6.284, 7.818, 21.709], [10.003, 5.26, 19.43], [6.283, 1.094, 23.092], [4.407, 0.967, 19.396], [2.736, 2.679, 14.475], [6.283, 2.568, 21.702], [2.309, 2.014, 16.59], [8.034, 8.931, 21.992], [8.034, 5.049, 23.465], [6.283, 6.344, 23.097], [1.035, 3.677, 21.994], [4.534, 5.048, 23.468], [0.96, 3.833, 19.845], [2.323, 7.287, 17.553], [2.801, 10.273, 19.438], [1.317, 6.226, 18.998], [8.081, 7.982, 14.966], [3.619, 7.531, 13.087], [5.754, 9.602, 17.349], [1.033, 5.047, 23.465], [9.784, 7.813, 21.699], [9.818, 4.971, 17.368], [8.036, 7.491, 23.519], [6.762, 1.426, 18.727], [8.034, 3.681, 21.991], [2.783, 7.81, 21.706], [9.392, 5.711, 15.0], [4.532, 8.929, 21.996], [3.382, 6.301, 14.469], [8.034, 10.299, 23.467], [1.032, 10.296, 23.462], [8.988, 6.958, 18.913], [2.783, 2.56, 21.704], [9.32, 10.356, 17.776], [4.51, 8.985, 19.914], [4.531, 7.49, 23.524], [8.975, 6.813, 16.626], [9.784, 2.563, 21.704], [3.733, 7.76, 15.848], [10.62, 8.008, 17.24], [2.756, 4.711, 19.322], [4.533, 3.68, 21.993], [4.202, 9.768, 16.131], [9.694, 1.937, 11.811], [6.106, 10.134, 19.285], [2.783, 6.34, 23.097], [6.283, 5.096, 21.51], [4.533, 2.24, 23.52], [4.535, 10.298, 23.469], [10.912, 4.679, 15.564], [8.032, 2.242, 23.517], [9.781, 10.34, 21.509], [6.406, 3.756, 17.504], [9.719, 8.887, 19.07], [9.784, 5.09, 21.508], [1.033, 2.238, 23.523], [1.828, 1.088, 18.302], [5.048, 2.549, 18.241], [10.972, 2.834, 16.412], [9.783, 6.343, 23.091], [3.133, 3.522, 17.702], [1.034, 8.926, 21.991], [2.786, 5.089, 21.512], [1.879, 5.97, 16.058], [0.476, 10.247, 16.505], [1.911, 4.978, 13.69], [8.584, 2.481, 17.791], [5.047, 5.147, 14.358], [4.931, 10.284, 14.329], [3.791, 6.237, 18.432], [2.901, 9.182, 17.756], [10.635, 3.358, 13.886], [7.719, 9.976, 15.322], [4.448, 9.452, 12.146], [6.271, 5.815, 19.034], [4.591, 3.885, 19.827], [9.132, 2.129, 14.279], [6.558, 6.531, 14.652], [2.268, 10.643, 15.581], [5.224, 2.314, 14.167], [7.11, 6.582, 17.001]]}, "run_times": ["melt and quench of 2 cells with the learned potential PET-MAD, 64 runs (162 atoms): 2,187 to 12,971 s each on 4 vCPUs (AMD EPYC, Intel Xeon).", "r²SCAN relaxation, 117 runs (162 atoms): 395 to 4,771 s each on 16 vCPUs (AMD EPYC, Intel Xeon).", "HSE06 single point (162 atoms): 1,364 s on 16 vCPUs (AMD EPYC)."]}